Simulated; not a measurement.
{"step": "CH2CHCCH2* → CH2CCHCH* + H*", "face": "Rh(111)", "about": "Part of a network of reactions for the thermal atomic layer deposition of Rh on itself. The slab was cut from the crystal at rev-vdW-DF2's lattice (a = 3.811 Å), and is 6.6 Å thick, with its lowest 50% of atoms held. In rev-vdW-DF2's tests of this slab with Cl, CO and an adatom, a finer k-mesh than the energies' moved an energy of adsorption by up to 0.01 eV (0.6%), a wider cell (where the site was the same) by 0.04 eV (2.1%), and more held layers by 0.06 eV (3.0%), where the percentages are of those energies' mean size. The clean slab has no moment in rev-vdW-DF2, but r²SCAN+rVV10 has a magnetic state that is 3 meV an atom lower, which isn't used.", "method": "Plane-wave PAW DFT in our DFT code. rev-vdW-DF2 made the structures and vibrations, from starts that learned potentials proposed, and r²SCAN+rVV10, optB88-vdW and RPBE are single points on those structures. optB88-vdW is close kin to rev-vdW-DF2, so their agreement shows little, and RPBE has no dispersion, so it binds large fragments too weakly. A star marks what is adsorbed. Each fragment is alone in its cell on a clean face, where a film that grows is crowded and rough. Energies are electronic, with no zero-point energy unless they say so. The slab is Rh64, with its lowest 32 atoms held, in a cell of 1.01 nm² by 22.5 Å, with a dipole correction. Its k-mesh is 2×2 shifted for structures and 3×3 shifted for energies, which are extrapolated from a Gaussian smearing of 0.2 eV. Each energy had a search for lower electronic states. rev-vdW-DF2's also tested for a magnet, and the other methods have spin only where it found one. Wavenumbers are with the slab held still, so by the reduced mass the stretch of a bond to one of its atoms is too low, by up to about half where that atom is much the lighter. Reactants and products are each at their lowest found, and apart, from runs that aren't among those timed here. Atoms count as bonded within 1.22 times the sum of their covalent radii plus 0.1 Å, and hollows of different stacking aren't told apart.", "search": "The learned potential PET-MAD began 18 scans and 40 guesses with the bonds half made, and refined the lowest, which it also tried at 24 other places. Another learned potential climbed from 32 copies of the lowest tops. DFT tried 2 of the lowest paths, and a lower one may exist. Moves between sites and conformers are taken to be faster than the step. One calculator jumped between all these structures, which is the likely cause of any warning on its trajectory's energy.", "known_errors": ["Against 15 barriers of small molecules on Ru, Rh, Ir and NiAl, derived from measurements (three are those of functionals that match molecular beams, one of them RPBE), the mean absolute error was 0.41 eV (46% of the mean size) in rev-vdW-DF2, 0.50 (55%) in r²SCAN+rVV10, 0.35 (39%) in optB88-vdW and 0.16 (18%) in RPBE. On average rev-vdW-DF2 put the 7 from the gas 0.56 eV (77%) too low, the 5 splittings on the surface 0.29 eV (31%) too low and the 3 recombinations 0.28 eV (22%) too high. In rev-vdW-DF2, 29 differences between them of over 0.2 eV (0.87 on average) were 58% off, and 86% had the right sign. So rev-vdW-DF2 missed our pass mark (0.2 eV and 25%, with differences under 50% off and 85% right in sign). RPBE met it. Trends between faces are barely tested. No measured case had a halogen, a precursor or a large ligand, or was on Mo or a silicide.", "A random 162 steps were searched again on PET-MAD alone, about three times as hard and from another seed. In rev-vdW-DF2 its top was over 0.1 eV lower (about 14% of a typical barrier) in 24, and that much higher in 11. Only 10 of the lower ones were converged saddles that lead to the products, and those were at most 0.5 eV lower.", "As a test of the program alone, VASP made r²SCAN+rVV10 single points on the same structures for 1099 steps of smaller fragments without spin. Its barriers differed from our DFT code's by a mean 0.004 eV (0.6% of their mean size), and by at most 0.03."], "outcome": "The top is a saddle that was converged on DFT's forces, with a negative curvature along its mode. DFT relaxations from its two sides gave the structures before and after it. Those could stop at 0.05 eV/Å, so either may be a shelf and no true minimum.", "top_above_the_reactants_eV": {"rev-vdW-DF2": 0.46, "r²SCAN+rVV10": 0.38, "optB88-vdW": 0.58, "RPBE": 0.59, "range": "0.21 eV, 42% of their mean size (0.20 eV without RPBE)"}, "reaction_energy_eV": {"rev-vdW-DF2": -0.09, "r²SCAN+rVV10": -0.22, "optB88-vdW": 0.02, "RPBE": 0.04, "range": "0.26 eV, of values near zero (0.24 eV without RPBE)", "signs": "differ, but only by RPBE's"}, "rates": {"about": "By transition-state theory, at kT/h over the highest in free energy of the top and the two sides, with no tunnelling, diffusion or count of equivalent paths. Where two fragments meet, a constant is per site, and is to be multiplied by both coverages. The adsorbate's atoms vibrate harmonically on a rigid slab, with imaginary modes and those under 50 cm⁻¹ raised to that, which understates the entropy of what is loosely bound.", "°C": [200, 300, 400], "forward": {"rev-vdW-DF2_zero_point_change_to_the_top_eV": -0.14, "rev-vdW-DF2_prefactor_over_the_top_at_300_°C_per_s": "7.3e+12", "log10_rate_constant_per_s": {"rev-vdW-DF2": [9.4, 10.1, 10.5], "r²SCAN+rVV10": [10.3, 10.8, 11.1], "optB88-vdW": [8.2, 9.0, 9.7], "RPBE": [8.0, 8.9, 9.5], "range": [2.3, 1.9, 1.6], "range_without_RPBE": [2.1, 1.8, 1.4]}}, "backward": {"rev-vdW-DF2_zero_point_change_to_the_top_eV": 0.0, "rev-vdW-DF2_prefactor_over_the_top_at_300_°C_per_s": "1.1e+13", "log10_rate_constant_per_s": {"rev-vdW-DF2": [7.1, 8.2, 9.0], "r²SCAN+rVV10": [6.6, 7.8, 8.6], "optB88-vdW": [7.1, 8.2, 8.9], "RPBE": [7.1, 8.2, 9.0], "range": [0.5, 0.4, 0.4], "range_without_RPBE": [0.5, 0.4, 0.4]}}}, "in_rev-vdW-DF2": {"apart": {"CH2CHCCH2*": "C to 1 Rh (×3); C to 3 Rh", "CH2CCHCH*": "C to 3 Rh (×2); C to 1 Rh (×2)", "H*": "H to 3 Rh"}, "along_the_path": {"before": {"eV_against_the_top_on_the_structures_mesh": -0.44, "parting_C7–H9_Å": 1.1, "bonded": "C to 1 Rh (×3); C to 3 Rh"}, "top": {"eV_against_the_top_on_the_structures_mesh": 0.0, "parting_C7–H9_Å": 1.58, "bonded": "C to 1 Rh (×2); C to 3 Rh (×2); H to 1 Rh"}, "after": {"eV_against_the_top_on_the_structures_mesh": -0.54, "parting_C7–H9_Å": 2.96, "bonded": "C to 1 Rh (×2); C to 3 Rh (×2); H to 3 Rh"}}, "at_the_top": {"bonds_to_the_slab_Å": {"C1–Rh(s)": [2.13], "C4–Rh(s)": [2.01, 2.39, 2.4], "C5–Rh(s)": [2.16], "C7–Rh(s)": [2.03, 2.27, 2.48], "H9–Rh(s)": [1.62]}, "own_bonds_Å": {"C1–H2": 1.1, "C1–H3": 1.1, "C1–C4": 1.44, "C4–C5": 1.44, "C5–H6": 1.1, "C5–C7": 1.44, "C7–H8": 1.1}, "bader_charge_e": -0.37, "bader_charges_e": {"C1": -0.1, "H2": 0.03, "H3": 0.04, "C4": -0.18, "C5": -0.07, "H6": 0.05, "C7": -0.22, "H8": 0.06, "H9": 0.02}, "work_function_eV": {"clean": 5.43, "with_it": 4.73}, "d_band_centre_of_the_bonded_atoms_when_clean_eV": -1.77, "largest_move_of_a_slab_atom_Å": 0.13, "wavenumbers_cm-1": "792i 113 196 220 320 371 425 438 499 523 588 652 807 878 910 916 1039 1132 1191 1211 1354 1404 1860 2929 2946 2994 3020", "structure_Å": "C1 0.00 0.00 2.14; H2 -0.75 -0.41 2.83; H3 1.02 -0.34 2.35; C4 -0.18 1.35 1.67; C5 -1.27 2.16 2.13; H6 -1.91 1.78 2.94; C7 -1.50 3.50 1.66; H8 -2.21 4.09 2.26; H9 -0.19 4.38 1.73; Rh(s) -0.45 -0.44 0.10; Rh(s) 0.92 1.93 0.08; Rh(s) -1.88 1.92 0.08; Rh(s) -0.45 4.31 0.13; Rh(s) -3.19 4.29 0.02"}}, "run_times": ["a search for a fragment's poses with the learned potential PET-MAD (73 atoms): 481 s on 16 vCPUs (AMD EPYC).", "a search for a step's saddles with the learned potential PET-MAD (73 atoms): 460 s on 16 vCPUs (AMD EPYC).", "rev-vdW-DF2 search for a saddle and its ends in our DFT code, with the learned potential PET-MAD choosing the steps (73 atoms): 639 s on 16 vCPUs (Intel Xeon).", "rev-vdW-DF2 relaxation of a slab in our DFT code (64 atoms): 27 s on 16 vCPUs (AMD EPYC).", "rev-vdW-DF2 single point on a slab in our DFT code, with a search for lower electronic states, 3 runs (64 to 73 atoms): 21 to 292 s each on 16 vCPUs (AMD EPYC).", "r²SCAN+rVV10 single point on a slab in our DFT code, with a search for lower electronic states, 2 runs (64 to 73 atoms): 103 to 210 s each on 16 vCPUs (AMD EPYC).", "optB88-vdW single point on a slab in our DFT code, with a search for lower electronic states, 2 runs (64 to 73 atoms): 43 to 56 s each on 16 vCPUs (AMD EPYC).", "RPBE single point on a slab in our DFT code, with a search for lower electronic states, 2 runs (64 to 73 atoms): 26 to 71 s each on 16 vCPUs (AMD EPYC, Intel Xeon).", "searches for saddles and their ends with a learned potential, and not DFT (73 atoms): 27 s on one shared H100.", "rev-vdW-DF2 force constants of an adsorbate by finite differences in our DFT code, 2 runs (73 atoms): 283 to 1,447 s each on 16 vCPUs (AMD EPYC, Intel Xeon)."]}